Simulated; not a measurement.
{"title": "H₂O(g) → OH* + H*, at neighbouring atoms of two dimers in one row (bare Si and bare Si) on Si(001)-2×1", "sort": "dissociative adsorption", "process": "epitaxy on Si from the vapour, or its doping, pretreatment or contamination", "equation": "H₂O(g) → OH* + H*", "surface": "Si(001)-2×1: rows of dimers, eight to a cell. It is clean. The site is neighbouring atoms of two dimers in one row (Si and Si), which are bare. In the equation, * marks a group on the surface.", "molecules": ["water"], "series": [{"series": "dissociative adsorption, as the reaction changes (crystal: Si; face: (001)-2×1; cover of the other sites: none; at neighbouring atoms of two dimers in one row (bare Si and bare Si))", "what_changes": "the reaction", "here": "H₂O(g) → OH* + H*"}, {"series": "dissociative adsorption, as the site changes (reaction: H₂O(g) → OH* + H*; crystal: Si; face: (001)-2×1; cover of the other sites: none)", "what_changes": "the site", "here": "at neighbouring atoms of two dimers in one row (bare Si and bare Si)"}, {"series": "dissociative adsorption, as the crystal changes (reaction: H₂O(g) → OH* + H*; face: (001)-2×1; cover of the other sites: none; site: neighbouring atoms of two dimers in one row)", "what_changes": "the crystal", "here": "Si, at neighbouring atoms of two dimers in one row (bare Si and bare Si)"}, {"series": "dissociative adsorption, as the cover of the other sites changes (reaction: H₂O(g) → OH* + H*; crystal: Si; face: (001)-2×1; at neighbouring atoms of two dimers in one row (bare Si and bare Si))", "what_changes": "the cover of the other sites", "here": "none"}, {"series": "dissociative adsorption, as the site's atoms change (reaction: H₂O(g) → OH* + H*; crystal: Si; face: (001)-2×1; cover of the other sites: none; site: neighbouring atoms of two dimers in one row)", "what_changes": "the site's atoms", "here": "at neighbouring atoms of two dimers in one row (bare Si and bare Si)"}], "method": {"slab": "The slab has 7 atomic layers, and was built at the bulk's r²SCAN+rVV10 lattice constants. Its lowest two layers are held, as is the underside's ending of H. The top's reconstruction and cover were chosen, and weren't tested against others. For this record DFT relaxed all but the 64 held atoms of the slab's 144 (Si₁₁₂H₃₂), in a periodic cell of 15.37 by 15.37 Å at 90° (2.36 nm²) that is 25 Å high.", "dft": "Plane-wave PAW DFT in our DFT code, with a cutoff of 540 eV (around which the plane waves fade out), the single k-point (0.25, 0.25), Gaussian smearing of 0.02 eV and a dipole correction. Each gas is one molecule in a box, at the same cutoff. Structures were converged on r²SCAN+rVV10's own forces, to 0.03 eV/Å unless a doubt says otherwise, by our optimiser, in which a learned potential only chooses the next point. Each energy is then a single point with a search for lower electronic states, magnetic ones included. The values in HSE06-D3(BJ), rev-vdW-DF2 and RPBE are such single points on r²SCAN+rVV10's structures, and not those methods' own minima or saddles. RPBE has no dispersion term, so can put a state that dispersion binds, as it does a large adsorbed molecule, far too high.", "search": "Paths were searched with the potential PET-MAD (PET-MAD-S 1.6, learned from r²SCAN without spin), with D3(BJ) added. From 2 choices of reacting atoms it relaxed 105 poses with the bonds half made, tried to climb from 11 of them to saddles, and drove the bonds from 10 other starts, and found 15 paths, repeats included. 3 of the lowest paths were then tried in DFT. The record gives one that runs downhill from the gas if there is one, and otherwise the lowest, preferring those without side reactions. Each saddle has a negative curvature in DFT, and was followed down on both sides. A lower path, or another reaction altogether, may exist. Any barrier between the gas and the path's start wasn't searched for in DFT.", "zero_point_terms": "They are harmonic, from the vibrations of 10 atoms at and around the reacting bonds, with all the others held. Each is for r²SCAN+rVV10's own states, and needn't suit a method whose value is between others.", "warnings": "The optimiser's points go through the program's interface for dynamics, which can warn of a trajectory's energy whenever the search jumps to an unrelated structure. A real change of electronic state at a given structure shows against its single point, and is then listed as a doubt."}, "known_errors": ["This sort of step missed our check against measurements. Against 3 measured activation energies of hydrides' and HCl's sticking on Si(001) and Ge(001), with zero-point terms added and the lowest of our mechanisms for each, r²SCAN+rVV10 was off by 0.33 eV on average (98% of their mean size), and too low in each. On the same structures the error was 0.26 eV (77%) in HSE06-D3(BJ), 0.21 eV (62%) in rev-vdW-DF2, 0.19 eV (57%) in RPBE. An apparent activation energy of sticking is only a rough measure of the saddle's energy from the gas.", "In 94 random steps of this kind, a second search with two to four times the tries found a path more than 0.1 eV lower, or one with no barrier, in 6, where barriers averaged 1.0 eV. Six slower ones hadn't ended, and neither search can find a mechanism that wasn't among its routes.", "On our structures, mostly of non-metals, VASP's single points repeated 133 of r²SCAN+rVV10's barriers to 0.008 eV on average (1% of their mean size), and 159 reaction energies to 0.012 eV (1%). A finer k-mesh moved such values by under 0.01 eV on average (under 1%), and by 0.17 eV at most.", "Energies are electronic ones, extrapolated to no smearing, with no zero-point, thermal or entropy terms and no spin–orbit coupling. They hold for this slab and coverage, and the slab's size wasn't varied for this case."], "doubts": ["Some of these results are doubtful; see the notes after them."], "reacting_bonds": {"site_and_mechanism": "OH goes to a surface Si atom and H to the other", "bonds_to_form": ["O145–Si15", "H146–Si11"], "bonds_to_break": ["O145–H146"]}, "outcome": "One saddle was found on the path.", "values": [{"quantity": "barrier", "definition": "The energy of the saddle less that of the path's start.", "eV": {"r²SCAN+rVV10": 0.3, "HSE06-D3(BJ)": 0.42, "rev-vdW-DF2": 0.27, "RPBE": 0.33}, "agreement": "The slab's 3 methods with dispersion span 0.15 eV, or 50% of r²SCAN+rVV10's value.", "zero_point_term_to_add_eV": {"r²SCAN+rVV10": -0.15}}, {"quantity": "saddle's energy from the gas", "definition": "The energy of the saddle less that of the reactants apart. It's negative where the saddle lies below the gas's level.", "eV": {"r²SCAN+rVV10": -0.65, "HSE06-D3(BJ)": -0.47, "rev-vdW-DF2": -0.52, "RPBE": -0.11}, "agreement": "The slab's 3 methods with dispersion agree on the sign, and span 0.18 eV, or 28% of r²SCAN+rVV10's value. RPBE, without dispersion, has the same sign as r²SCAN+rVV10.", "zero_point_term_to_add_eV": {"r²SCAN+rVV10": -0.04}}, {"quantity": "reverse barrier", "definition": "The energy of the saddle less that of the path's end.", "eV": {"r²SCAN+rVV10": 1.97, "HSE06-D3(BJ)": 1.91, "rev-vdW-DF2": 1.61, "RPBE": 1.7}, "agreement": "The slab's 3 methods with dispersion span 0.36 eV, or 18% of r²SCAN+rVV10's value.", "zero_point_term_to_add_eV": {"r²SCAN+rVV10": -0.06}}, {"quantity": "adsorption energy", "definition": "The energy of the path's start less that of the reactants apart. It's negative where the gas binds. In that state Si15–O145 formed already, though none of the step's bonds has parted. Only places near the reacting sites were searched.", "eV": {"r²SCAN+rVV10": -0.94, "HSE06-D3(BJ)": -0.89, "rev-vdW-DF2": -0.79, "RPBE": -0.45}, "agreement": "The slab's 3 methods with dispersion agree on the sign, and span 0.15 eV, or 16% of r²SCAN+rVV10's value. RPBE, without dispersion, has the same sign as r²SCAN+rVV10.", "zero_point_term_to_add_eV": {"r²SCAN+rVV10": 0.11}}, {"quantity": "reaction energy", "definition": "The energy of the path's end less that of the reactants apart. It's negative where the step releases energy. The product is the minimum in which this path ends, and may not be the lowest.", "eV": {"r²SCAN+rVV10": -2.62, "HSE06-D3(BJ)": -2.38, "rev-vdW-DF2": -2.14, "RPBE": -1.81}, "agreement": "The slab's 3 methods with dispersion agree on the sign, and span 0.48 eV, or 18% of r²SCAN+rVV10's value. RPBE, without dispersion, has the same sign as r²SCAN+rVV10.", "zero_point_term_to_add_eV": {"r²SCAN+rVV10": 0.02}}], "rate_constants": {"about": "log₁₀ of rates in s⁻¹ over one saddle at one site, by harmonic transition-state theory. Each takes its method's energies, and r²SCAN+rVV10's quantum vibrations of the atoms that the zero-point terms cover, with those under 50 cm⁻¹ raised to that. The spread is that of the methods with dispersion. It isn't the whole error, since tunnelling, other paths, anharmonic motion and the other atoms' entropy are left out. None is given where a barrier is too low for the theory, or from a molecule that the method binds by under 3kT. They haven't been checked against measurements, and aren't rates of growth or etching.", "tables": [{"of": "From the gas over the saddle. It's for a free site and an ideal gas at 1 Torr, and holds while adsorbed molecules mostly desorb again. None is given where they would mostly fill the site.", "rates": [{"celsius": 600, "log10_per_second": {"r²SCAN+rVV10": null, "HSE06-D3(BJ)": 4.8, "rev-vdW-DF2": null, "RPBE": 2.8}}, {"celsius": 800, "log10_per_second": {"r²SCAN+rVV10": null, "HSE06-D3(BJ)": 4.4, "rev-vdW-DF2": 4.6, "RPBE": 2.7}}, {"celsius": 1000, "log10_per_second": {"r²SCAN+rVV10": 4.8, "HSE06-D3(BJ)": 4.1, "rev-vdW-DF2": 4.3, "RPBE": 2.7}, "spread_in_decades": 0.7}]}, {"of": "From the path's start over the saddle. The molecule can desorb instead, so this doesn't rank gases by how readily they react.", "rates": [{"celsius": 400, "log10_per_second": {"r²SCAN+rVV10": 11.2, "HSE06-D3(BJ)": 10.2, "rev-vdW-DF2": 11.4, "RPBE": 10.9}, "spread_in_decades": 1.2}, {"celsius": 600, "log10_per_second": {"r²SCAN+rVV10": 11.4, "HSE06-D3(BJ)": 10.7, "rev-vdW-DF2": 11.6, "RPBE": 11.2}, "spread_in_decades": 0.9}, {"celsius": 800, "log10_per_second": {"r²SCAN+rVV10": 11.6, "HSE06-D3(BJ)": 11.0, "rev-vdW-DF2": 11.8, "RPBE": 11.5}, "spread_in_decades": 0.8}, {"celsius": 1000, "log10_per_second": {"r²SCAN+rVV10": 11.8, "HSE06-D3(BJ)": 11.3, "rev-vdW-DF2": 11.9, "RPBE": 11.6}, "spread_in_decades": 0.6}]}, {"of": "Backwards from the path's end over the saddle.", "rates": [{"celsius": 400, "log10_per_second": {"r²SCAN+rVV10": -1.7, "HSE06-D3(BJ)": -1.3, "rev-vdW-DF2": 0.9, "RPBE": 0.3}, "spread_in_decades": 2.6}, {"celsius": 600, "log10_per_second": {"r²SCAN+rVV10": 1.6, "HSE06-D3(BJ)": 1.9, "rev-vdW-DF2": 3.6, "RPBE": 3.1}, "spread_in_decades": 2.0}, {"celsius": 800, "log10_per_second": {"r²SCAN+rVV10": 3.6, "HSE06-D3(BJ)": 3.9, "rev-vdW-DF2": 5.3, "RPBE": 4.9}, "spread_in_decades": 1.7}, {"celsius": 1000, "log10_per_second": {"r²SCAN+rVV10": 5.1, "HSE06-D3(BJ)": 5.3, "rev-vdW-DF2": 6.5, "RPBE": 6.1}, "spread_in_decades": 1.4}]}]}, "notes": ["HSE06-D3(BJ)'s values are less sure, since the program warned of the surface before the step, the path's start, the saddle and the path's end (dispersion reference change)."], "states": {"about": "All of these are r²SCAN+rVV10's, unless a key names another method. An atom's number is its place in the cell, and a bonded neighbour is any atom within about 1.3 times the sum of the covalent radii, which at a saddle can be a mere contact. Energies count from the surface before the step, with any arriving gas far away. An imaginary wavenumber is from DFT's curvature along a direction that the optimiser's model gave, so its size is a lower limit. Stiff vibrations are the harmonic ones above 1300 cm⁻¹, of the atoms around the reacting bonds alone. Bader's charges are left out where their basins were doubtful, and on a slab with covalent bonds between like atoms, where their signs can mislead. Löwdin's are on another scale, and are too positive by the electrons that their orbitals miss, as their mean shows. Atoms' moments are Hirshfeld's. A slab's gap and edges are those of the whole thin slab at its k-points, surface states and underside included, so they aren't the material's own. Those points omit Γ, so they can overstate even the slab's gap, and serve only to compare states. Where a molecule has no bound empty level, its LUMO is a state of its box. The dipole is the whole cell's, and is positive where its positive end is on top.", "in_order": [{"state": "the surface before the step", "is": "a minimum", "bonded_neighbours_Å": {"Si11": "Si12 2.34, Si23 2.39, Si27 2.39", "Si15": "Si27 2.33, Si31 2.33, Si16 2.34"}, "loewdin_charges_e": {"Si11": -0.12, "Si15": 0.24, "mean of all atoms": 0.04}, "gap_eV": {"r²SCAN+rVV10": 0.58, "HSE06-D3(BJ)": 0.96}, "band_edges_from_the_vacuum_eV": {"r²SCAN+rVV10": {"highest_filled": -5.34, "lowest_empty": -4.76}, "HSE06-D3(BJ)": {"highest_filled": -5.51, "lowest_empty": -4.55}}, "dipole_e_Å": -0.33}, {"state": "the arriving gas", "is": "a molecule of H₂O", "lengths_Å": {"O145–H146": 0.96}, "stiff_vibrations_per_cm": [1642, 3812, 3915], "bonded_neighbours_Å": {"O145": "H146 0.96, H147 0.96", "H146": "O145 0.96"}, "loewdin_charges_e": {"O145": -0.73, "H146": 0.43, "mean of all atoms": 0.04}, "homo_lumo_gap_eV": {"r²SCAN+rVV10": 7.22, "HSE06-D3(BJ)": 7.97}}, {"state": "the path's start", "is": "a minimum", "energy_eV": -0.94, "lengths_Å": {"O145–Si15": 1.96, "H146–Si11": 2.83, "O145–H146": 0.98}, "stiff_vibrations_per_cm": [1612, 3430, 3655], "bonded_neighbours_Å": {"Si11": "Si12 2.34, Si23 2.39, Si27 2.39", "Si15": "O145 1.96, Si27 2.35, Si31 2.35, Si16 2.39", "O145": "H147 0.97, H146 0.98, Si15 1.96", "H146": "O145 0.98"}, "loewdin_charges_e": {"Si11": -0.24, "Si15": 0.39, "O145": -0.56, "H146": 0.43, "mean of all atoms": 0.04}, "gap_eV": {"r²SCAN+rVV10": 0.62, "HSE06-D3(BJ)": 1.0}, "dipole_e_Å": 0.08}, {"state": "the saddle", "is": "a saddle", "energy_eV": -0.65, "lengths_Å": {"O145–Si15": 1.8, "H146–Si11": 1.86, "O145–H146": 1.27}, "angles_deg": {"H146–O145–Si15": 107, "O145–H146–Si11": 151}, "imaginary_wavenumber_per_cm": 1255, "stiff_vibrations_per_cm": [3730], "bonded_neighbours_Å": {"Si11": "H146 1.86, Si12 2.36, Si27 2.38, Si23 2.40", "Si15": "O145 1.80, Si27 2.35, Si31 2.40, Si16 2.41", "O145": "H147 0.97, Si15 1.80", "H146": "Si11 1.86"}, "loewdin_charges_e": {"Si11": -0.15, "Si15": 0.47, "O145": -0.61, "H146": 0.22, "mean of all atoms": 0.04}, "gap_eV": {"r²SCAN+rVV10": 0.56, "HSE06-D3(BJ)": 0.93}, "dipole_e_Å": -0.01}, {"state": "the path's end", "is": "a minimum", "energy_eV": -2.62, "lengths_Å": {"O145–Si15": 1.65, "H146–Si11": 1.49, "O145–H146": 3.82}, "stiff_vibrations_per_cm": [2175, 3822], "bonded_neighbours_Å": {"Si11": "H146 1.49, Si23 2.36, Si27 2.36, Si12 2.39", "Si15": "O145 1.65, Si27 2.35, Si31 2.36, Si16 2.42", "O145": "H147 0.96, Si15 1.65", "H146": "Si11 1.49"}, "loewdin_charges_e": {"Si11": 0.18, "Si15": 0.64, "O145": -0.74, "H146": -0.03, "mean of all atoms": 0.04}, "moments_muB": {"cell": 0.0, "Si12": -0.56, "Si16": 0.55}, "gap_eV": {"r²SCAN+rVV10": 0.58, "HSE06-D3(BJ)": 0.94}, "dipole_e_Å": -0.16}]}, "structures": {"about": "Positions in Å of the reacting groups and the atoms that hold them, with the vacuum along +z. The slab is periodic in its plane, so two bonded atoms may be printed a cell apart. The minima and saddles are r²SCAN+rVV10's.", "the path's start": "Si11 8.31 7.75 15.23; Si12 10.54 7.71 14.53; Si15 8.57 11.50 14.74; Si16 10.90 11.53 15.27; Si23 7.78 5.89 13.82; Si27 7.83 9.53 13.70; Si31 7.80 13.53 13.83; O145 7.86 11.14 16.53; H146 7.73 10.17 16.59; H147 8.54 11.37 17.18", "the saddle": "Si11 8.33 7.86 15.12; Si12 10.60 7.74 14.51; Si15 8.55 11.37 14.86; Si16 10.92 11.50 15.27; Si23 7.74 5.90 13.87; Si27 7.86 9.56 13.54; Si31 7.79 13.44 13.91; O145 7.92 10.60 16.37; H146 7.98 9.34 16.19; H147 8.41 10.82 17.17", "the path's end": "Si11 8.43 7.69 15.00; Si12 10.82 7.67 14.92; Si15 8.34 11.55 14.99; Si16 10.75 11.53 14.93; Si23 7.78 5.80 13.76; Si27 7.78 9.61 13.78; Si31 7.80 13.51 13.79; O145 7.70 11.47 16.51; H146 7.89 7.66 16.39; H147 7.70 12.28 17.02"}, "notes_on_the_results": {"doubts": ["A lower electronic state turned up at the path's end, and was relaxed there. The path itself was followed in a higher one."]}, "run_times": ["relaxations with the learned potential PET-MAD and D3(BJ) (144 atoms): 34 s on 8 vCPUs (AMD EPYC).", "r²SCAN+rVV10 relaxation in our DFT code, with the learned potential PET-MAD choosing the steps, 7 runs (144 to 147 atoms): 44 to 439 s each on 16 vCPUs (AMD EPYC, Intel Xeon).", "r²SCAN+rVV10 single point in our DFT code, with a search for lower electronic states, 10 runs (144 to 147 atoms): 110 to 516 s each on 16 vCPUs (AMD EPYC, Intel Xeon).", "search for the step's paths with the learned potential PET-MAD and D3(BJ) (147 atoms): 2,665 s on 16 vCPUs (AMD EPYC).", "r²SCAN+rVV10 relaxation of a molecule in our DFT code, with the learned potential PET-MAD choosing the steps (3 atoms): 17 s on 8 vCPUs (AMD EPYC).", "r²SCAN+rVV10 single point of a molecule in our DFT code, with a search for lower electronic states (3 atoms): 13 s on 8 vCPUs (AMD EPYC).", "r²SCAN+rVV10 search for saddles and their ends in our DFT code, with the learned potential PET-MAD choosing the steps (147 atoms): 904 s on 16 vCPUs (AMD EPYC).", "rev-vdW-DF2 single point of a molecule in our DFT code, with a search for lower electronic states (3 atoms): 9 s on 8 vCPUs (AMD EPYC).", "RPBE single point of a molecule in our DFT code, with a search for lower electronic states (3 atoms): 5 s on 8 vCPUs (AMD EPYC).", "HSE06-D3(BJ) single point of a molecule in our DFT code, with a search for lower electronic states (3 atoms): 10 s on 8 vCPUs (AMD EPYC).", "rev-vdW-DF2 single point in our DFT code, with a search for lower electronic states (144 atoms): 63 s on 16 vCPUs (AMD EPYC).", "RPBE single point in our DFT code, with a search for lower electronic states (144 atoms): 46 s on 16 vCPUs (AMD EPYC).", "HSE06-D3(BJ) single point in our DFT code, with a search for lower electronic states (144 atoms): 22 s on one H200.", "rev-vdW-DF2 single points on 3 structures in our DFT code, with a search for lower electronic states (147 atoms): 240 s on 16 vCPUs (AMD EPYC).", "RPBE single points on 3 structures in our DFT code, with a search for lower electronic states (147 atoms): 175 s on 16 vCPUs (AMD EPYC).", "HSE06-D3(BJ) single points on 3 structures in our DFT code, with a search for lower electronic states (147 atoms): 71 s on one H200.", "r²SCAN+rVV10 force constants by finite differences in our DFT code, 4 runs (144 to 147 atoms): 462 to 2,517 s each on 16 vCPUs (AMD EPYC).", "r²SCAN+rVV10 force constants by finite differences in our DFT code (3 atoms): 33 s on 8 vCPUs (AMD EPYC)."]}